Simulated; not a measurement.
{"formula": "RhIrPt2", "space_group": "R3m", "property": "orbital make-up of the electronic states", "method": {"name": "r²SCAN, with Löwdin's projections of the states", "program": "our DFT code", "known_error": "In our tests on 61 crystals, our DFT code and VASP agreed within 0.05 eV on a centre and 1 point on a share nine times in ten, but another choice of orbitals often changes a share by 10 to 60% of itself, and typically moves a centre by 0.1 eV, or by 0.3 for an early metal's d and 0.7 for a metal's p."}, "notes": ["Our DFT code projects the states on free atoms' orbitals, made orthogonal by Löwdin's method, and our own script averages over energy, so counts and shares are approximate.", "A shell's centre is the mean energy of the middle 80% of its filled states, over all its element's atoms, and its marks are the means around their 10% and 90% points. Its count includes its share of the bonds, so a formally empty shell has one too.", "Energies are from the Fermi level, and states are counted down to −12 eV. A shell may have gaps between its marks, so its centre is a mean and needn't be a level. Weight in a distant band can pull a mark far out, and the centre too.", "Densities of states are of both spins, and are converged to about 5%, except beside narrow peaks and in dips. Those at the Fermi level are averaged over about 0.1 eV, so beside a steep edge they take in its tail.", "The rest of the states lies in shells that aren't named, such as most elements' outer s, or in no orbital, as between the atoms. Most metals' empty p shells aren't projected on, so their neighbours' counts and shares take in part of that weight.", "These states are calculated without spin–orbit coupling, which would split Ir 5d and Pt 5d."], "structure": {"cell": {"a": 2.744, "c": 26.952}, "sites": [["Rh", "3a", 0, 0, 0], ["Ir", "3a", 0, 0, 0.255], ["Pt", "3a", 0, 0, 0.5044], ["Pt", "3a", 0, 0, 0.7504]], "relaxed_in": "r²SCAN", "starting_structure": "a calculated one from the Alexandria database"}, "values": {"filled_shells": {"Rh 4d": {"electrons_per_atom": 8.1, "centre_eV": -3.17, "lower_mark_eV": -5.9, "upper_mark_eV": -0.7}, "Ir 5d": {"electrons_per_atom": 7.8, "centre_eV": -3.8, "lower_mark_eV": -6.6, "upper_mark_eV": -0.8}, "Pt 5d": {"electrons_per_atom": 8.9, "centre_eV": -3.69, "lower_mark_eV": -6.5, "upper_mark_eV": -0.9}}, "states_at_the_fermi_level_per_eV_per_atom": 1.44, "mean_states_per_eV_per_atom_in_ranges_from_the_fermi_level": {"−1.5 to 0 eV": 1.1, "−0.3 to 0 eV": 1.2, "0 to 0.3 eV": 1.48, "0 to 1.5 eV": 0.83}, "shares_at_the_fermi_level_percent": {"Pt 5d": 43, "Rh 4d": 29, "Ir 5d": 23, "the rest": 4}, "states_at_the_fermi_level_per_eV_per_atom_of_its_element": {"Rh 4d": 1.67, "Ir 5d": 1.33, "Pt 5d": 1.25}}, "ground_state": {"method": "r²SCAN", "program": "our DFT code", "energy_above_hull_meV_per_atom": 27, "magnetic_order": "none"}, "notes_on_the_results": {"notes": ["Within 1.5 eV of the Fermi level the density of states, per eV and atom and averaged over about 0.1 eV, is highest (1.56) at +0.10 eV. Within 1.5 eV of the Fermi level it is lowest (0.26) at the upper end of that range."]}, "run_times": {"this_property": ["Our DFT code, r²SCAN single point with density of states (4 atoms, 15×15×15 k-mesh, 28×28×28 k-mesh for the density of states): 27 s on 16 vCPUs (AMD EPYC)."]}}